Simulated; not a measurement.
{"step": "Mo((CH3)3CN)(N(CH3)2)2* → Mo((CH3)3CN)(N(CH3)2)* + N(CH3)2*", "face": "hexagonal MoSi₂(10-11)", "about": "Part of a network of reactions for the thermal atomic layer deposition of MoSi2 on itself. The slab was cut from the crystal at rev-vdW-DF2's lattice (a = 4.612, c = 6.600 Å), and is 6.8 Å thick, with its lowest 45% of atoms held and Si outermost. In rev-vdW-DF2 it had the lowest surface energy, by only 0.7%, of 24 endings of 6 low-index faces that aren't polar, each in its smallest cell, at chemical potentials midway between those of the film's equilibria with its two neighbouring solids. In rev-vdW-DF2's tests of this slab with Cl, CO and an adatom, a finer k-mesh than the energies' moved an energy of adsorption by up to 0.02 eV (1.5%), a wider cell (where the site was the same) by 0.02 eV (1.3%), and more held layers by 0.03 eV (2.0%), where the percentages are of those energies' mean size. The solid MoSi2 of a cycle's reactions is the usual form, against which this one's static energy is +0.028 eV an atom in rev-vdW-DF2. The film is taken to be this form of the crystal, though it may grow in another, or be amorphous.", "method": "Plane-wave PAW DFT in our DFT code. rev-vdW-DF2 made the structures and vibrations, from starts that learned potentials proposed, and r²SCAN+rVV10, optB88-vdW and RPBE are single points on those structures. optB88-vdW is close kin to rev-vdW-DF2, so their agreement shows little, and RPBE has no dispersion, so it binds large fragments too weakly. A star marks what is adsorbed. Each fragment is alone in its cell on a clean face, where a film that grows is crowded and rough. Energies are electronic, with no zero-point energy unless they say so. The slab is Mo30Si70, with its lowest 45 atoms held, in a cell of 1.78 nm² by 25 Å, with a dipole correction. Its k-mesh is 2×2 shifted for structures and 2×2 shifted for energies, which are extrapolated from a Gaussian smearing of 0.2 eV. Each energy had a search for lower electronic states. rev-vdW-DF2's also tested for a magnet, and the other methods have spin only where it found one. Wavenumbers are with the slab held still, so by the reduced mass the stretch of a bond to one of its atoms is too low, by up to about half where that atom is much the lighter. Reactants and products are each at their lowest found, and apart, from runs that aren't among those timed here. Atoms count as bonded within 1.22 times the sum of their covalent radii plus 0.1 Å, and hollows of different stacking aren't told apart.", "search": "The learned potential PET-MAD began 18 scans and 40 guesses with the bonds half made, and refined the lowest, which it also tried at 24 other places. Another learned potential climbed from 32 copies of the lowest tops. DFT tried 2 of the lowest paths, and a lower one may exist. Moves between sites and conformers are taken to be faster than the step. One calculator jumped between all these structures, which is the likely cause of any warning on its trajectory's energy.", "known_errors": ["Against 15 barriers of small molecules on Ru, Rh, Ir and NiAl, derived from measurements (three are those of functionals that match molecular beams, one of them RPBE), the mean absolute error was 0.41 eV (46% of the mean size) in rev-vdW-DF2, 0.50 (55%) in r²SCAN+rVV10, 0.35 (39%) in optB88-vdW and 0.16 (18%) in RPBE. On average rev-vdW-DF2 put the 7 from the gas 0.56 eV (77%) too low, the 5 splittings on the surface 0.29 eV (31%) too low and the 3 recombinations 0.28 eV (22%) too high. In rev-vdW-DF2, 29 differences between them of over 0.2 eV (0.87 on average) were 58% off, and 86% had the right sign. So rev-vdW-DF2 missed our pass mark (0.2 eV and 25%, with differences under 50% off and 85% right in sign). RPBE met it. Trends between faces are barely tested. No measured case had a halogen, a precursor or a large ligand, or was on Mo or a silicide.", "In all 26 whole reactions that were checked against tabulated enthalpies (of metal halides, carbonyls and RuO₄), all four methods put the way from the gaseous precursor to the film too far uphill, by a mean 1.6 to 1.9 eV a molecule (47% to 57% of the mean size). Their spread doesn't show this error, and how it's shared among the steps is unknown.", "A random 162 steps were searched again on PET-MAD alone, about three times as hard and from another seed. In rev-vdW-DF2 its top was over 0.1 eV lower (about 14% of a typical barrier) in 24, and that much higher in 11. Only 10 of the lower ones were converged saddles that lead to the products, and those were at most 0.5 eV lower.", "As a test of the program alone, VASP made r²SCAN+rVV10 single points on the same structures for 1099 steps of smaller fragments without spin. Its barriers differed from our DFT code's by a mean 0.004 eV (0.6% of their mean size), and by at most 0.03."], "outcome": "On the lowest proposed path DFT couldn't converge this step's saddle, so the barrier is only an estimate, which may be too high or too low. The top is no stationary point: DFT relaxed it with its reacting coordinates held where PET-MAD's path was highest, and with springs on any other bond within the adsorbate that was about to part. ", "reaction_energy_eV": {"rev-vdW-DF2": -0.69, "r²SCAN+rVV10": -0.79, "optB88-vdW": -0.61, "RPBE": -0.27, "range": "0.52 eV, 88% of their mean size (0.18 eV without RPBE)", "signs": "agree"}, "in_rev-vdW-DF2": {"apart": {"Mo((CH3)3CN)(N(CH3)2)2*": "Mo to 1 Mo and 4 Si; N to 1 Si (×2)", "Mo((CH3)3CN)(N(CH3)2)*": "Mo to 2 Mo and 3 Si; N to 1 Mo and 1 Si; N to 1 Si", "N(CH3)2*": "N to 2 Si"}, "at_the_top": {"bonds_to_the_slab_Å": {"Mo1–Si(s)": [2.52, 2.54, 2.55, 2.83], "Mo1–Mo(s)": [3.32], "N20–Si(s)": [1.93], "N29–Si(s)": [1.84]}, "own_bonds_Å": {"C2–C6": 1.54, "C6–C7": 1.54, "C6–C11": 1.54, "Mo1–N15": 1.75, "C6–N15": 1.45, "Mo1–N20": 2.19, "C16–N20": 1.47, "N20–C21": 1.48, "C25–N29": 1.47, "N29–C30": 1.46}, "bader_charge_e": -0.7, "bader_charges_e": {"Mo1": 1.13, "C2": 0.03, "C6": 0.38, "C7": 0.02, "C11": 0.02, "N15": -0.99, "C16": 0.29, "N20": -1.33, "C21": 0.3, "C25": 0.32, "N29": -1.33, "C30": 0.31}, "work_function_eV": {"clean": 5.08, "with_it": 3.99}, "d_band_centre_of_the_bonded_atoms_when_clean_eV": -0.27, "largest_move_of_a_slab_atom_Å": 0.3, "wavenumbers_cm-1": "21 32 53 65 89 99 124 129 146 148 162 183 199 204 217 230 243 257 259 263 272 287 293 305 313 331 349 354 355 436 484 499 510 531 556 782 889 895 898 901 929 1002 1006 1014 1019 1065 1066 1106 1114 1115 1118 1123 1181 1184 1199 1200 1204 1333 1338 1367 1376 1378 1401 1403 1405 1412 1418 1422 1425 1427 1427 1430 1434 1437 1440 1442 1449 1460 2883 2884 2898 2905 2935 2937 2940 2940 2947 2960 2968 2987 3009 3009 3011 3014 3016 3017 3021 3029 3036", "structure_Å": "Mo1 0.00 0.00 1.25; C2 1.02 1.26 4.86; H3 1.67 1.62 5.68; H4 0.73 0.22 5.08; H5 0.11 1.88 4.84; C6 1.78 1.35 3.53; C7 3.06 0.50 3.61; H8 3.61 0.52 2.67; H9 3.71 0.90 4.41; H10 2.82 -0.55 3.85; C11 2.12 2.81 3.20; H12 1.20 3.42 3.13; H13 2.64 2.88 2.23; H14 2.76 3.23 3.98; N15 0.93 0.79 2.50; C16 -1.58 -2.32 2.30; H17 -1.81 -3.39 2.43; H18 -1.51 -1.86 3.30; H19 -2.40 -1.85 1.74; N20 -0.30 -2.14 1.59; C21 0.76 -2.87 2.33; H22 0.50 -3.94 2.38; H23 1.72 -2.77 1.81; H24 0.85 -2.46 3.34; C25 -1.99 2.36 2.90; H26 -2.79 3.12 2.88; H27 -1.04 2.84 2.66; H28 -1.94 1.94 3.92; N29 -2.28 1.28 1.94; C30 -3.52 0.61 2.34; H31 -4.38 1.30 2.30; H32 -3.73 -0.25 1.70; H33 -3.42 0.25 3.38; Mo(s) -1.68 -0.30 -1.60; Si(s) 0.54 0.95 -1.02; Si(s) -0.20 -2.34 -0.32; Si(s) 2.03 -0.84 -0.04; Si(s) -1.72 1.56 0.22"}}, "notes": ["Whatever has over nine atoms other than H is in a wider cell than the rest. Each energy is taken against its own cell's clean slab."], "run_times": ["a search for a fragment's poses with the learned potential PET-MAD (133 atoms): 1,392 s on 16 vCPUs (AMD EPYC).", "a search for a step's saddles with the learned potential PET-MAD (133 atoms): 1,905 s on 16 vCPUs (Intel Xeon).", "rev-vdW-DF2 search for a saddle and its ends in our DFT code, with the learned potential PET-MAD choosing the steps (133 atoms): 6,101 s on 16 vCPUs (Intel Xeon).", "rev-vdW-DF2 relaxation of a slab in our DFT code (100 atoms): 159 s on 16 vCPUs (Intel Xeon).", "rev-vdW-DF2 single point on a slab in our DFT code, with a search for lower electronic states, 3 runs (100 to 133 atoms): 22 to 1,032 s each on 16 vCPUs (AMD EPYC, Intel Xeon).", "r²SCAN+rVV10 single point on a slab in our DFT code, with a search for lower electronic states, 2 runs (100 to 133 atoms): 117 to 385 s each on 16 vCPUs (AMD EPYC, Intel Xeon).", "optB88-vdW single point on a slab in our DFT code, with a search for lower electronic states, 2 runs (100 to 133 atoms): 34 to 89 s each on 16 vCPUs (AMD EPYC, Intel Xeon).", "RPBE single point on a slab in our DFT code, with a search for lower electronic states, 2 runs (100 to 133 atoms): 27 to 34 s each on 16 vCPUs (AMD EPYC, Intel Xeon).", "searches for saddles and their ends with a learned potential, and not DFT (133 atoms): 40 s on one shared H100.", "rev-vdW-DF2 force constants of an adsorbate by finite differences in our DFT code, 6 runs (133 atoms): 630 to 3,165 s each on 16 vCPUs (AMD EPYC, Intel Xeon)."]}